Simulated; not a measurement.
{"material": "amorphous Zn₅₅Sn₂₁Ga₁₃Al₁₁ oxide", "nominal_atomic_percent": {"Al": 4.72, "Ga": 5.58, "O": 57.08, "Sn": 9.01, "Zn": 23.61}, "how_its_cells_were_made": "The learned potential PET-MAD-S 1.6 cooled 6 melts of about 99 atoms (starting temperature 3100 to 3500 K) at 69 to 230 K/ps, with its pressure corrected to DFT's, to 45% of their starting temperature, and then to 300 K in a few ps. VASP, in r²SCAN+rVV10 without spin, then relaxed each glass's atoms and volume at 0 K. Springs kept the hot anions from pairing. So fast a quench leaves more disorder than a real glass has, and the composition may really crystallise or unmix.", "cell": "Number 4 of 6. One cell's values scatter about the glass's.", "atoms_in_the_cell": {"Al": 4, "Ga": 6, "O": 56, "Sn": 9, "Zn": 23}, "structure": {"method": "A learned potential's quench, last relaxed in r²SCAN+rVV10 by our DFT code.", "cubic_cell_side_angstrom": 10.712, "positions_angstrom": {"Al": [[0.18, 7.65, 5.37], [10.65, 3.12, 3.57], [7.29, 1.83, 10.65], [4.94, 8.82, 3.13]], "Ga": [[8.47, 6.84, 10.31], [8.75, 4.34, 1.6], [9.34, 0.46, 4.24], [1.44, 5.78, 10.39], [0.29, 8.56, 9.81], [3.99, 0.99, 3.93]], "O": [[8.45, 7.8, 2.75], [9.19, 7.42, 5.65], [8.25, 0.39, 0.35], [10.51, 10.49, 3.02], [1.51, 7.23, 9.3], [3.58, 2.84, 4.66], [0.43, 7.68, 3.61], [1.24, 2.67, 2.46], [9.29, 0.76, 8.64], [4.71, 5.23, 6.25], [1.24, 1.31, 7.52], [2.5, 5.41, 3.93], [0.62, 3.16, 5.16], [7.25, 4.28, 2.81], [0.8, 6.15, 6.07], [5.54, 9.48, 1.59], [7.84, 5.69, 0.8], [10.65, 4.71, 10.69], [8.71, 6.03, 8.72], [0.86, 9.43, 0.93], [10.09, 4.64, 2.86], [0.7, 9.19, 6.05], [4.12, 2.22, 7.19], [3.26, 7.71, 6.24], [7.86, 10.08, 4.24], [5.16, 4.39, 9.2], [7.29, 8.17, 9.98], [2.21, 4.12, 7.09], [5.84, 10.3, 9.74], [1.92, 6.43, 1.34], [9.52, 3.43, 7.66], [8.59, 3.05, 0.23], [9.56, 8.88, 8.47], [3.97, 9.97, 7.45], [2.46, 0.56, 4.96], [5.11, 6.65, 0.93], [3.39, 8.11, 2.93], [4.82, 10.01, 4.42], [9.91, 7.7, 0.36], [7.12, 3.15, 6.09], [6.7, 0.46, 6.91], [5.85, 1.88, 0.92], [3.33, 0.74, 2.16], [5.78, 1.81, 3.92], [6.82, 2.02, 8.94], [4.28, 4.33, 2.05], [3.54, 9.24, 10.6], [9.45, 0.76, 6.06], [9.16, 2.18, 3.58], [3.8, 1.36, 9.72], [6.83, 8.03, 6.44], [0.95, 1.43, 0.09], [6.0, 7.46, 3.66], [4.73, 7.52, 8.72], [2.59, 4.3, 10.24], [1.28, 9.81, 8.84]], "Sn": [[7.66, 8.12, 4.59], [5.16, 0.77, 8.2], [10.13, 8.68, 2.18], [2.8, 5.78, 5.89], [8.16, 1.93, 7.35], [4.58, 0.33, 0.62], [10.6, 10.44, 7.41], [2.23, 2.25, 6.08], [5.39, 8.29, 10.5]], "Zn": [[2.94, 8.57, 8.65], [4.54, 4.82, 0.2], [2.46, 8.39, 1.31], [6.39, 0.31, 5.05], [5.05, 8.4, 6.84], [3.69, 6.24, 2.48], [5.19, 3.35, 5.88], [7.62, 3.14, 4.3], [6.71, 6.32, 2.22], [5.72, 3.09, 2.41], [5.24, 5.81, 8.01], [1.32, 0.59, 1.92], [2.7, 9.55, 5.78], [2.81, 3.63, 3.08], [8.45, 7.46, 7.48], [9.3, 4.26, 9.34], [3.51, 3.55, 8.63], [8.03, 9.92, 9.53], [0.12, 4.39, 6.67], [0.84, 5.93, 2.9], [9.85, 1.23, 10.54], [2.01, 0.86, 9.27], [1.22, 3.28, 0.53]]}}, "density": {"method": "The volume that VASP's r²SCAN+rVV10 gave after the learned potential's quench.", "known_error": "It was 4% from the measured density (root mean square) in 45 oxide glasses and dense films.", "g_per_cm3": 5.4}, "thermal_conductivity": {"method": "Calculated by the harmonic theory of Allen and Feldman, in r²SCAN+rVV10 without spin, by our plane-wave PAW DFT code. That relaxed the cell's atoms again at its volume, to 0.003 eV/Å, and found its force constants by perturbation theory, at 500 eV and Γ. They were interpolated to 4×4×4 wavevectors, with the long-ranged forces of the Born charges. A mode's diffusivity sums its couplings to the others by the heat flux, and we gave that sum's delta function a Gaussian's standard deviation of 1.1 meV, which is four spacings of the lower half of the modes. The modes have Bose–Einstein statistics, and the structure is frozen at every temperature. Anharmonicity, the long free paths of sound waves, any electrons' heat and a film's interfaces are left out.", "known_error": "It usually reads low, and it failed its check on films. For about 55 bulk oxide glasses at room temperature, it gave a median 0.8 of the measured value, and 0.65 to 1.1 for eight in ten. About a quarter of those were measured as diffusivities, which we multiplied by our own heat capacities. For 19 oxide and nitride films the median was 0.8 too, but that range was 0.5 to 1.6, and it predicted the changes between one laboratory's films no better than assuming none. In–Zn and In–Ga–Zn oxides read 0.45 to 0.75, and no oxide of Hf or Zr could be checked. Other temperatures are nearly unchecked, and the cold values can be much lower still, as Si₃N₄'s was at 100 K.", "at_300_k_w_per_m_k": 0.731, "along_x_y_and_z_at_300_k_w_per_m_k": [0.746, 0.741, 0.706], "by_temperature_w_per_m_k": {"100 K": 0.412, "150 K": 0.54, "200 K": 0.627, "250 K": 0.688, "300 K": 0.731, "400 K": 0.783, "500 K": 0.811, "600 K": 0.828}}, "dielectric_response": {"method": "Perturbation theory in r²SCAN+rVV10 by our DFT code, on a shifted 2×2×2 mesh, with the ions' part from the harmonic modes at Γ. One soft mode can dominate that part in a cell.", "known_error": "These weren't themselves checked against measurements. In 356 oxide cells both constants were a median 2% above those of a method in VASP, whose static constant erred by about 25% against measured oxides. That one was 1.6 to 1.8 times too high for five of nine films with much La or Zr, and only 0.4 to 0.6 of the four highest measured constants, those of Nb₂O₅, SrTa₂O₆, LaLuO₃ and a bismuth borate.", "electronic_dielectric_constant": 3.78, "static_dielectric_constant": 11.0, "mean_born_charges_e": {"Al": 2.7, "Ga": 2.87, "O": -1.98, "Sn": 3.85, "Zn": 2.1}}, "notes_on_the_results": {"remarks": ["1 of the 6 melts showed Bragg peaks at first, and ended amorphous only when cooled again, faster."]}, "run_times": ["r²SCAN+rVV10 relaxation, perturbation theory with a field and Allen–Feldman sums in our DFT code (98 atoms): 394 s on 16 vCPUs (AMD EPYC)."]}